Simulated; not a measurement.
{"formula": "Y2Fe2Ir3B4", "space_group": "Fmmm", "property": "magnetic moments under pressure", "method": {"name": "r²SCAN, from cells of slightly less and more volume with the shape and atoms relaxed, at 0 K", "program": "dft", "known_error": "In our tests of r²SCAN on three strongly magnetic metals, the net moment's fall with pressure was within 12% of the measured one in two of them, but three times too small in YFe₂, and in 29 crystals whose d ln m/d ln V was 1 or more, another meta-GGA found no magnetic order in half, and typically differed by a factor of two in the rest."}, "notes": ["The values leave out spin–orbit coupling.", "The remaining notes are on the crystal's structure and ground state.", "r²SCAN puts the magnetic metals Cr, Fe and Co too low in energy beside many of their compounds, so one that has been made can seem unstable, most of all where that element is among its competing phases.", "r²SCAN can give a metal moments that are too large, or that the real one lacks, and can choose the wrong order."], "values": {"log_moment_slope_with_log_volume": 1.18, "hydrostatic_bulk_modulus_GPa": 196}, "structure": {"cell": {"a": 5.33, "b": 9.733, "c": 11.403}, "sites": [["Y", "8i", 0, 0, 0.358], ["Fe", "8e", 0.25, 0.25, 0], ["Ir", "4a", 0, 0, 0], ["Ir", "8f", 0.25, 0.25, 0.25], ["B", "16m", 0, 0.162, 0.1275]], "relaxed_in": "r²SCAN", "starting_structure": "a calculated one from the Open Quantum Materials Database"}, "ground_state": {"method": "r²SCAN", "program": "dft", "energy_above_hull_meV_per_atom": 42, "magnetic_order": "antiferromagnetic"}, "notes_on_the_results": {"notes": ["With 2% less and more volume (steps of 0.02 in ln V), and the shape and atoms relaxed, in the same magnetic order, the pressure changes by +4.08 and −3.76 GPa, which is a bulk modulus of 196 GPa. Each 1% of volume changes a by 0.28%, b by 0.39% and c by 0.33%.", "The integral of the spin density's size, which is 0.53 μB per atom, changes by −2.44% when squeezed and by +2.29% when stretched, so d ln m/d ln V is 1.18."]}, "run_times": {"this_property": ["r²SCAN relaxation in a fixed cell, 6 runs (22 atoms, 375 k-points, spin-polarised): from 64 s to 2.8 min (both of those: 4 steps) on 16 vCPUs, summing to 11 min."]}}